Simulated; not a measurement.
{"property": "adsorption energy", "adsorbate": "aniline", "adsorbate_name": "aniline", "adsorbate_formula": "C6H7N", "surface": "θ-TaN(0001), with a full layer of NH in the places of the next N", "series": ["Adsorption of aniline on NHx-ended nitrides, changing the nitride"], "definition": "The energy of the slab with one adsorbate, less those of the relaxed clean slab and the free adsorbate, so that a negative one means binding. It has no zero-point, thermal or spin–orbit term.", "method": "Plane-wave PAW DFT, with a dipole correction and Gaussian smearing of 0.2 eV, extrapolated to none. r²SCAN+rVV10 relaxed the slabs at a cutoff of 570 eV with a shifted 2×2 mesh, and their energies are single points with a shifted 3×3 mesh. rev-vdW-DF2 and vdW-DF2 each relaxed the lowest structure and its references again, with no search of its own (so a looser form may be lower in it) and with the slab scaled to its own lattice, at 510 eV (570 for vdW-DF2). The free adsorbate is in a box, at Γ with 0.01 eV of smearing, relaxed from a conformer that the learned potential OrbMol chose. The DFT code's cutoffs are the middle of a smooth edge, and its single points have its search for lower electronic states. The slab's runs have no spin.", "slab": "The slab was cut from the bulk crystal, with 7 atomic layers, and Ta outermost on both sides. The lowest 3 are held at the bulk's places. Its cell has 48 Ta, 48 N and 12 H, and one adsorbate on one side, which is 1.12 per nm².", "search": "The learned potential PET-MAD with D3 and another learned potential proposed poses from 240 starts and 64 further moves. DFT took a few steps in 10 trials, and went on to relax 4. The search was for the whole molecule, and didn't look for its reactions, whose products may lie much lower. Starts were put in contact, so a barrier may lie between the gas and a structure here.", "known_errors": "This sort of face wasn't checked against measurements. On others r²SCAN+rVV10 mostly bound small adsorbates too strongly, with mean errors of 23% for atoms, radicals and CO on bare metals, 31% for other molecules there and 41% on bare conducting compounds. Against the RPA on its own structures, on Cu, Ru, Mo and TiN, r²SCAN+rVV10 bound molecules more strongly by 0.42 eV on average (44%, in 38 cases), and atoms and radicals by 0.45 eV (12%, in 17). rev-vdW-DF2 did so by 21% and 13%. In 70 random cases, two searches that were at least as thorough as this one differed by over 0.05 eV in five (by up to 1.2 eV, or about 50%), and in a sixth only one of them found a minimum with the molecule whole. So a lower structure is missed in a few per cent or more. In 25 cases, 1.3 to 2 times the area moved the energy by 0.02 eV on average (1%), and 0.19 at most. On ten metallic faces two more held layers moved CO's and O's energies by 0.06 eV on average (2%), and by 0.13 at most.", "notes": ["θ-TaN has the structure of WC, and isn't the usual hexagonal phase, ε. Barrier films are mostly cubic or amorphous. The full, ordered layer is an idealised ending."], "adsorption_energy_eV": {"r²SCAN+rVV10": -0.62, "rev-vdW-DF2": -0.5, "vdW-DF2": -0.51}, "agreement": "The 3 functionals agree on the sign. They span 0.12 eV, or 19% of r²SCAN+rVV10's value.", "log10_of_the_desorption_rate_per_s": {"about": "Only an estimate, which takes the binding energy for the barrier. Its prefactor of 1e16 per second is assumed, and could be off by two or three powers of ten. Each 0.1 eV of error in the energy is about another, and r²SCAN+rVV10 mostly binds too strongly, so the true rate is probably higher, and may lie outside the range. A reaction may come first.", "150 °C": {"r²SCAN+rVV10": 9, "range_over_the_functionals": [9, 10]}, "300 °C": {"r²SCAN+rVV10": 11, "range_over_the_functionals": [11, 12]}}, "in_r²SCAN+rVV10": {"geometry": {"about": "A bond here is a distance within 0.4 Å of the sum of two covalent radii, or 0.3 Å with H.", "binding": "No atom of it is within bonding distance of the surface, and it has no ordinary hydrogen bond.", "pair_that_comes_nearest_to_a_bond_ang": {"adsorbate C to surface H": 2.63}, "height_of_its_lowest_N_over_the_outermost_N_ang": 3.16, "largest_move_in_the_slab_but_for_H_ang": {"N": 0.01}, "shortest_distance_to_its_periodic_images_ang": 4.61}, "parts_of_the_energy_eV": {"straining_the_slab": 0.02, "straining_the_adsorbate": 0.0, "between_its_periodic_images_without_the_slab": 0.0, "joining_the_two_in_those_shapes": -0.64}, "rVV10's_term_within_the_whole_eV": -0.43, "bader_charges_e": {"net_on_the_adsorbate's_atoms": 0.01}, "dipole_of_the_free_adsorbate_debye": 1.7, "work_function_clean_and_covered_eV": [2.97, 3.35], "structure": {"about": "In Å, from the slab's nearest atom, with z along the outward normal.", "cell_ang": [[10.15, 0.0, 0.0], [-5.075, 8.79, 0.0], [0.0, 0.0, 32.0]], "adsorbate": ["N 0.81 -1.39 2.16", "C 1.50 -0.18 2.22", "C 2.89 -0.16 2.29", "C 3.57 1.05 2.40", "C 2.88 2.25 2.45", "C 1.49 2.23 2.39", "C 0.80 1.03 2.28", "H 1.34 -2.15 1.76", "H -0.10 -1.33 1.73", "H 3.45 -1.09 2.25", "H 4.66 1.04 2.45", "H 3.41 3.19 2.54", "H 0.93 3.16 2.44", "H -0.29 1.03 2.24"], "nearest_atoms_of_the_slab": ["H 0.00 0.00 0.00", "H 2.52 -1.46 0.00", "H -0.09 -3.07 0.02", "H -0.02 2.82 0.01", "H 2.49 1.38 0.00", "H 4.98 -0.07 0.01", "H 2.47 4.26 0.01", "H 4.98 2.81 0.01", "N -0.06 -0.08 -1.01", "N 2.48 -1.55 -1.00", "H -2.63 -1.56 0.02", "H 2.49 -4.51 0.02", "N -0.06 -3.03 -0.99", "H -2.60 1.38 0.01", "H 5.02 -3.02 0.01", "N -0.06 2.83 -1.00", "N 2.48 1.37 -1.01", "N 5.01 -0.09 -1.00", "N -2.60 -1.56 -0.99", "N 2.48 -4.49 -0.99", "N 2.48 4.29 -1.00"]}}, "as_the_other_functionals_relaxed_it": {"rev-vdW-DF2": {"lattice_longer_by_percent": 0.3, "distance_from_its_C_to_H_ang": 2.39}, "vdW-DF2": {"lattice_longer_by_percent": 2.7, "distance_from_its_C_to_H_ang": 2.54}}, "orbital_levels_from_the_vacuum_eV": {"about": "An empty level within 1.2 eV of the vacuum is left out.", "r²SCAN+rVV10": {"free_adsorbate": {"highest_filled": -5.13}}}, "runs_below": "They are those on the slab with its adsorbate, and any that ran out of memory. The references' had like inputs, and are left out with their warnings. The first steps were stopped after six on purpose, which the DFT code can call a failure.", "run_times": ["relaxations with a learned potential, and not DFT (122 atoms): 48 s on one shared H100.", "search for poses with the learned potential PET-MAD-S 1.6.0 and D3 (122 atoms): 1,629 s on 16 vCPUs (AMD EPYC).", "r²SCAN+rVV10 first steps from several poses in the DFT code, 3 runs (122 atoms): 919 to 1,713 s each on 8 vCPUs (AMD EPYC).", "r²SCAN+rVV10 relaxation, 4 runs (122 atoms): 199 to 1,634 s each on 8 vCPUs (AMD EPYC, Intel Xeon).", "run in the DFT code that needed more memory, 2 runs: 1,282 to 1,480 s each on 8 vCPUs (AMD EPYC).", "r²SCAN+rVV10 single point (122 atoms): 690 s on 16 vCPUs (AMD EPYC).", "r²SCAN+rVV10 single point (122 atoms): 1,323 s on 8 vCPUs (AMD EPYC).", "rev-vdW-DF2 relaxation (122 atoms): 1,077 s on 8 vCPUs (AMD EPYC).", "rev-vdW-DF2 single point (122 atoms): 250 s on 8 vCPUs (AMD EPYC).", "vdW-DF2 relaxation (122 atoms): 882 s on 8 vCPUs (AMD EPYC).", "vdW-DF2 single point (122 atoms): 330 s on 8 vCPUs (AMD EPYC)."]}